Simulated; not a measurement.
{"formula": "CoH2Br2", "space_group": "C2/m", "property": "magnetic ground state among collinear orders", "method": {"name": "r²SCAN+U+rVV10 (U = 2.3 eV on Co)", "program": "dft", "known_error": "On oxides and halides with a U in our tests, it told rightly whether a magnet has a net moment or is an antiferromagnet in 158 of 184, missed measured ordered moments by 0.3 μB on average, and gave an order to 10 of 11 that really have none. Its competing phases and elements may have used any of our builds. Put on one zero, their energies agreed within 0.13 meV per atom in nine of ten, but about one magnetic run in fifty ended in another state."}, "notes": ["The moments are spins alone, and a site's is that within a sphere whose radius is about 0.4 of its atom's shortest bond.", "In our tests on five chlorides and bromides, the gap in r²SCAN with a U was up to 1.5 eV too narrow."], "caution": "Some of these results are doubtful; see the notes after them.", "structure": {"cell": {"a": 6.474, "b": 3.743, "c": 8.49, "beta": 90.47}, "sites": [["Co", "2a", 0, 0, 0], ["H", "4i", 0.0498, 0, 0.5223], ["Br", "4i", 0.3316, 0, 0.8303]], "relaxed_in": "r²SCAN+U+rVV10 (U = 2.3 eV on Co)", "starting_structure": "a calculated one from the Alexandria database"}, "values": {"magnetic_order": "ferromagnetic", "kind_of_order_is_decided_in_this_method": false, "net_moment_μB_per_formula_unit": 3.0, "magnetisation_T": 0.34, "site_moments_μB": {"Co": 2.67, "Br": 0.11}, "list_of_orders": [{"order": "spins opposed in 1/3 of the Co–Co pairs at 3.74 Å and none at 8.49 Å", "energy_meV_per_magnetic_atom": -0.1}, {"order": "spins opposed in 1/3 of the Co–Co pairs at 3.74 Å and all at 8.49 Å", "energy_meV_per_magnetic_atom": 0.0}, {"order": "spins opposed in none of the Co–Co pairs at 3.74 Å and all at 8.49 Å", "energy_meV_per_magnetic_atom": 0.0}, {"order": "spins opposed in none of the Co–Co pairs at 3.74 Å and half at 8.49 Å", "energy_meV_per_magnetic_atom": 0.0}, {"order": "parallel spins", "energy_meV_per_magnetic_atom": 0}]}, "ground_state": {"method": "r²SCAN+U+rVV10", "program": "dft", "energy_above_hull_meV_per_atom": 11}, "notes_on_the_results": {"notes": ["By their coarse meshes of k-points, the list's energies can be several meV off.", "The magnetic order is undecided, since the lowest states are too close to rank with confidence. One of them has opposed spins and no net moment, and the values are for another.", "No state is clearly lower than this one, of those found from 11 collinear starts. The list's distances and energies, per Co, are from rougher runs with fewer k-points, on the structure relaxed from parallel spins. With the two compared states relaxed and with the full k-points, the best other state lies 0.1 meV per Co lower. That is so slight that parallel spins are shown by convention. In the rougher runs, an opposed order at +2.2 meV per Co has a gap in r²SCAN+U+rVV10 that is 0.13 eV wider than parallel spins'. The list leaves out further states, from +2.2 up.", "The electrons with a U may settle in several states, and this is the lowest that a search found in this cell."]}}